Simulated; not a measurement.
{"conductor": "Al3Sc (L12)", "boundary": "Σ11 (113)[1-10] symmetric tilt boundary", "disorientation_deg": 50.5, "guest": "P in place of Al", "series": ["The resistance that guests add to the Σ11 (113)[1-10] symmetric tilt boundary of Al3Sc (L12)", "The resistance that P adds to conductors' grain boundaries"], "method": "Landauer transmission at zero bias between two semi-infinite perfect crystals, from plane-wave PAW DFT in our DFT code, in r²SCAN, PBEsol and LAK (the meta-GGA of Lebeda, Aschebrock and Kümmel), all on one structure. The junction's potential comes from a slab of 156 atoms, with about 15 Å or more of each crystal, k-points that span 38 Å or more, a Gaussian smearing of 0.1 eV and no search for lower electronic states. Each crystal's potential comes from a bulk run of its own. The plane waves fade out smoothly around 330 eV in r²SCAN, 300 eV in PBEsol and 570 eV in LAK. The conductance per area, G, is averaged over the electrons' energies at 300 K, with the atoms at rest, and is summed over 642 inequivalent k-points in r²SCAN, which the program refined. With G₁ and G₂ the perfect crystals' ballistic conductances, the specific resistance is 1/G − (1/G₁ + 1/G₂)/2, a formula that takes the arriving electrons' directions to be randomised. 1 fΩ m² is 10⁻¹⁵ Ω m². Those sizes and methods are of the cell with 1.81 guests per nm². The clean boundary has the same cutoffs, in its own repeat.", "structure_found_by": "The clean boundary is flat, ordered and at 0 K. 1,468 trials on interatomic potentials, ranked by the learned potential PET-MAD, proposed its forms, at the crystal's own composition. r²SCAN relaxed the best in a periodic bicrystal, whose boundaries are about 14 Å apart, and this is the lowest that ended soundly, or the simplest that ties with it. It was then set between two perfect crystals at r²SCAN's lattice, which were held at the offset of that bicrystal's grains, and r²SCAN relaxed the 19 Å between them again, in a slab with about 7 Å or more of each. At 0.9 guests per nm², a learned potential proposed the guest's sites, r²SCAN relaxed 6 of them, and the lowest sound one was taken. Each denser cell starts from that site in a smaller repeat, with no new search, so it needn't be the lowest form at its coverage, and whether it would form wasn't calculated. Every cell was relaxed as a bicrystal with guests at one of its two boundaries, whose grains could part and slide, and then between perfect crystals as the clean one was. The guests are an ordered array, and not a random one. The dilute guest had no moment over 0.1 μB, so no cell has spin.", "tests": "On 15 ordered grain boundaries in 11 conductors, 25 Å of each crystal in the slab changed the resistance by at most 0.5%. Relaxing a region about 10 Å thicker around each of those boundaries changed its resistance by at most 2%. As a second code, SIESTA with TBtrans repeated 200 of our smaller ordered boundaries in PBEsol, on the same structures and by the same formula. Of those, 95 had a guest, and 183 were drawn at random. It gave no result on 2 more. Our DFT code's whole resistance differed from SIESTA's by a median 1.3%, and by at most 20%. In seven null tests, in which the guest was the host's own atom in a shaken supercell, the resistance came within 1.5% of the clean boundary's, and our margin for a real change is twice that. Without the refined run, what the guests add in the main method moved by a median 0.2% of the clean boundary's resistance, and by at most 3%, in 51 cells of 19 cases. A null test at copper's coherent twin was then 3.6% off, so without that run the margin is 7% at a boundary that reflects under a tenth.", "lab_check": "We found no usable measurement of what a known amount of an impurity adds to a boundary's resistance. On elemental metals' clean boundaries this method missed its lab check, as in earlier studies, since real polycrystals resisted up to several times as much.", "the_dilute_site": {"about": "In r²SCAN, PBEsol and RPBE, on r²SCAN's structures, scaled to each method's lattice, at a fixed length and at 0 K. A negative energy favours the boundary over the guest's lowest such site in the bulk. In 20 tests, twice the area moved such an energy by about 0.04 eV on average (3 to 6% of the mean size), and by 0.2 eV at most. The lab check above isn't of these energies.", "sort": "in place of Al", "distance_from_the_boundary's_plane_A": 1.59, "segregation_energy_eV": {"r²SCAN": -0.69, "PBEsol": -0.63, "RPBE": -0.61}}, "by_coverage": [{"guests_per_nm2": 0.9, "guests'_spacing_along_their_rows_and_between_those_A": [10.0, 11.1], "doubts": ["Some of these results are doubtful; see the notes after them."], "results": {"r²SCAN": {"specific_resistance_fOhm_m2": 1.67, "conductance_per_fOhm_m2": 0.2926, "perfect_crystal's_ballistic_conductance_per_fOhm_m2": 0.572, "percent_of_channels_reflected": 48.9, "program's_estimate_of_the_k_sum's_error_in_the_conductance_percent": 0.7}, "PBEsol": {"specific_resistance_fOhm_m2": 1.65, "conductance_per_fOhm_m2": 0.295, "perfect_crystal's_ballistic_conductance_per_fOhm_m2": 0.575, "percent_of_channels_reflected": 48.7, "program's_estimate_of_the_k_sum's_error_in_the_conductance_percent": 0.7}, "LAK": {"specific_resistance_fOhm_m2": 1.71, "conductance_per_fOhm_m2": 0.2893, "perfect_crystal's_ballistic_conductance_per_fOhm_m2": 0.571, "percent_of_channels_reflected": 49.3, "program's_estimate_of_the_k_sum's_error_in_the_conductance_percent": 0.7}}, "clean_boundary's_specific_resistance_fOhm_m2": {"r²SCAN": 1.74, "PBEsol": 1.71, "LAK": 1.78}, "added_resistance_fOhm_m2": {"r²SCAN": -0.07, "PBEsol": -0.07, "LAK": -0.07}, "added_as_percent_of_the_clean": {"r²SCAN": -4, "PBEsol": -4, "LAK": -4}, "agreement": "All 3 methods with a value have it lower the resistance, by 4%.", "in_r²SCAN": {"guest's_neighbours_within_1.25_times_its_shortest_bonds_A": {"Sc": [2.69, 2.7, 2.76, 2.78], "Al": [2.79, 2.8, 2.81, 2.81, 2.84, 3.22, 3.23]}, "widening_over_the_clean_boundary_A": 0.0, "grains'_slide_from_the_start_A": 0.04, "largest_change_in_a_distance_under_3.5_A_from_the_start_A": 0.01, "guest's_Bader_charge_e": -1.86}, "notes_on_the_results": {"doubts": ["In r²SCAN and PBEsol and LAK this cell or the clean one lacks the second, refined self-consistent run, so their difference is less sure."]}}, {"guests_per_nm2": 1.81, "guests'_spacing_along_their_rows_and_between_those_A": [5.8, 9.6], "doubts": ["Some of these results are doubtful; see the notes after them."], "results": {"r²SCAN": {"specific_resistance_fOhm_m2": 1.69, "conductance_per_fOhm_m2": 0.2908, "perfect_crystal's_ballistic_conductance_per_fOhm_m2": 0.573, "percent_of_channels_reflected": 49.3, "program's_estimate_of_the_k_sum's_error_in_the_conductance_percent": 0.6}, "PBEsol": {"specific_resistance_fOhm_m2": 1.67, "conductance_per_fOhm_m2": 0.2939, "perfect_crystal's_ballistic_conductance_per_fOhm_m2": 0.576, "percent_of_channels_reflected": 49.0, "program's_estimate_of_the_k_sum's_error_in_the_conductance_percent": 0.6}, "LAK": {"specific_resistance_fOhm_m2": 1.73, "conductance_per_fOhm_m2": 0.2873, "perfect_crystal's_ballistic_conductance_per_fOhm_m2": 0.571, "percent_of_channels_reflected": 49.7, "program's_estimate_of_the_k_sum's_error_in_the_conductance_percent": 0.7}}, "clean_boundary's_specific_resistance_fOhm_m2": {"r²SCAN": 1.74, "PBEsol": 1.71, "LAK": 1.78}, "added_resistance_fOhm_m2": {"r²SCAN": -0.04, "PBEsol": -0.05, "LAK": -0.05}, "added_as_percent_of_the_clean": {"r²SCAN": -3, "PBEsol": -3, "LAK": -3}, "agreement": "The change is within our margin of 3% in every method.", "in_r²SCAN": {"guest's_neighbours_within_1.25_times_its_shortest_bonds_A": {"Sc": [2.74, 2.76, 2.89, 2.89], "Al": [2.78, 2.78, 2.79, 2.79, 2.87, 3.2, 3.2]}, "widening_over_the_clean_boundary_A": -0.01, "grains'_slide_from_the_start_A": 0.15, "largest_change_in_a_distance_under_3.5_A_from_the_start_A": 0.08, "guest's_Bader_charge_e": -1.83}, "notes_on_the_results": {"doubts": ["In r²SCAN and PBEsol and LAK this cell or the clean one lacks the second, refined self-consistent run, so their difference is less sure."]}}], "the_boundary": {"about": "In r²SCAN, for the clean boundary in the periodic bicrystal. A bond joins unlike atoms within 3.61 Å. An atom is disturbed if its neighbours lie, as a root mean square, over a tenth of the shortest bond from their places in either grain.", "lattice_constants_A": [4.087, 4.087, 4.087], "energy_J_m2": 0.538, "excess_volume_A3_per_A2": 0.29, "repeat's_area_A2": 55.4, "the_boundary's_plane_is": "a mirror", "disturbed_atoms_per_nm2": 21.7, "net_bonds_missing_per_nm2": 7.2, "shortest_distances_A": {"bicrystal": {"Al–Al": 2.71, "Al–Sc": 2.82, "Sc–Sc": 2.94}, "bulk": {"Al–Al": 2.89, "Al–Sc": 2.89, "Sc–Sc": 4.09}}}, "structure_at_1.81_guests_per_nm2": {"guest's_place_among_the_atoms_between_counted_from_0": 24, "repeat_in_the_plane_A": [[5.7793, 0.0, 0.0], [2.8897, 9.584, 0.0]], "lower_crystal": {"fills_the_heights_below_A": 4.452, "vectors_A": [[5.7793, 0.0, 0.0], [2.8897, 9.584, 0.0], [2.8897, 2.6138, 1.2322]], "atoms_A": [["Sc", 4.335, 5.672, 5.068], ["Al", 2.89, 6.108, 7.532], ["Al", 5.78, 6.108, 7.532], ["Al", 4.335, 8.286, 6.3]]}, "atoms_between_A": [["Al", 2.889, 0.872, 5.067], ["Al", 5.78, 0.872, 5.067], ["Al", 7.224, 5.669, 5.08], ["Sc", 4.335, 5.667, 5.079], ["Al", 5.782, 3.491, 6.304], ["Al", 2.887, 3.491, 6.304], ["Al", 4.335, 8.278, 6.309], ["Sc", 7.224, 8.28, 6.313], ["Al", 4.335, 1.314, 7.516], ["Sc", 1.445, 1.306, 7.531], ["Al", 5.779, 6.106, 7.545], ["Al", 2.89, 6.106, 7.545], ["Al", 1.445, 3.917, 8.787], ["Sc", 4.335, 3.926, 8.791], ["Al", 2.891, 8.718, 8.792], ["Al", 5.778, 8.717, 8.792], ["Al", 5.773, 1.757, 9.95], ["Al", 2.897, 1.756, 9.95], ["Sc", 7.224, 6.521, 10.005], ["Al", 4.335, 6.567, 10.036], ["Al", 5.775, 4.374, 11.232], ["Al", 2.894, 4.374, 11.232], ["Al", 7.225, 9.102, 11.285], ["Sc", 4.335, 9.265, 11.29], ["P", 1.445, 2.234, 12.274], ["Sc", 4.335, 2.131, 12.39], ["Al", 2.891, 6.965, 12.483], ["Al", 5.779, 6.964, 12.482], ["Sc", 1.445, 4.555, 13.762], ["Al", 4.335, 4.766, 13.822], ["Al", 2.88, 9.461, 13.882], ["Al", 5.79, 9.461, 13.882], ["Al", 1.445, 2.024, 15.131], ["Al", 5.769, 6.863, 15.178], ["Al", 2.899, 6.863, 15.179], ["Sc", 4.335, 2.04, 15.346], ["Al", 2.87, 4.245, 16.361], ["Al", 5.799, 4.245, 16.361], ["Al", 7.224, 8.97, 16.4], ["Sc", 4.335, 9.038, 16.439], ["Al", 4.335, 6.386, 17.622], ["Sc", 7.224, 6.385, 17.651], ["Al", 2.876, 1.597, 17.683], ["Al", 5.793, 1.597, 17.683], ["Sc", 4.335, 3.776, 18.857], ["Al", 1.445, 3.77, 18.868], ["Al", 2.889, 8.56, 18.892], ["Al", 5.78, 8.559, 18.893], ["Al", 5.778, 5.948, 20.115], ["Al", 2.891, 5.948, 20.115], ["Sc", 1.445, 1.154, 20.132], ["Al", 4.335, 1.162, 20.134], ["Al", 5.782, 3.34, 21.353], ["Al", 2.887, 3.34, 21.353], ["Al", 4.335, 8.124, 21.358], ["Sc", 7.224, 8.126, 21.357], ["Al", 2.89, 0.723, 22.592], ["Al", 5.779, 0.723, 22.592], ["Al", 7.224, 5.515, 22.583], ["Sc", 4.335, 5.514, 22.584]], "upper_crystal": {"fills_the_heights_above_A": 23.21, "vectors_A": [[-5.7793, 0.0, 0.0], [-2.8897, -9.584, 0.0], [-2.8897, -2.6138, 1.2322]], "atoms_A": [["Sc", 4.335, 3.777, 18.897], ["Al", 5.779, 3.341, 21.362], ["Al", 2.89, 3.341, 21.362], ["Al", 4.335, 1.163, 20.129]]}}, "run_times": ["r²SCAN relaxation between two leads, in our DFT code (108 atoms): 16 s on one H200.", "r²SCAN relaxation of a bicrystal and its third vector, in our DFT code, 2 runs (88 to 176 atoms): 9 to 12 s each on one H100.", "r²SCAN relaxation of a bicrystal and its third vector, in our DFT code, 2 runs (88 to 176 atoms): 26 to 33 s each on 32 vCPUs (AMD EPYC, AMD EPYC 9755).", "r²SCAN relaxation between two leads, in our DFT code, 2 runs (108 to 216 atoms): 14 to 26 s each on one H100.", "r²SCAN transmission in our DFT code, 2 runs (156 to 312 atoms): 100 to 293 s each on one H100.", "PBEsol transmission in our DFT code, 2 runs (156 to 312 atoms): 117 to 228 s each on one H100.", "LAK transmission in our DFT code, 2 runs (156 to 312 atoms): 171 to 498 s each on one H100.", "r²SCAN transmission in our DFT code (156 atoms): 894 s on 32 vCPUs (Intel Xeon).", "PBEsol transmission in our DFT code (156 atoms): 1,244 s on 32 vCPUs (Intel Xeon).", "LAK transmission in our DFT code (156 atoms): 2,196 s on 32 vCPUs (AMD EPYC 9755)."]}